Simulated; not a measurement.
{"formula": "Fe4Al13", "space_group": "C2/m", "property": "magnetic ground state among collinear orders", "method": {"name": "r²SCAN", "program": "dft", "known_error": "On metals of V to Ni other than oxides and halides in our tests, it told rightly whether a magnet has a net moment or is an antiferromagnet in 82 of 96, made strong magnets' net moments 14% too large on average, and gave moments to 13 of 22 that have no magnetic order. Its competing phases and elements may have used one too. Put on one zero, their energies agreed within 0.13 meV per atom in nine of ten, but about one magnetic run in fifty ended in another state."}, "notes": ["The moments are spins alone, and a site's is that within a sphere whose radius is about 0.4 of its atom's shortest bond.", "A label such as Fe2 counts that element's sites, in the structure's order.", "A crystal with this formula and space group has been made, but this one began from another, predicted structure, and needn't have the same arrangement of atoms.", "r²SCAN puts the magnetic metals Cr, Fe and Co too low in energy beside many of their compounds, so one that has been made can seem unstable, most of all where that element is among its competing phases.", "Plain r²SCAN's moments in the antiferromagnetic metals that we tested were about right where the measured ones are large, but 1 to 2 μB too high where those are about 2 μB or less. Plain r²SCAN also gives moments, small or large, to many metals that have no magnetic order."], "caution": "Some of these results are doubtful; see the notes after them.", "structure": {"cell": {"a": 17.154, "b": 4.064, "c": 7.688, "beta": 116.82}, "sites": [["Fe", "4i", 0.204, 0, 0.7102], ["Fe", "4i", 0.491, 0, 0.1937], ["Al", "2a", 0, 0, 0], ["Al", "4i", 0.0878, 0, 0.7972], ["Al", "4i", 0.0926, 0, 0.3707], ["Al", "4i", 0.2494, 0, 0.3863], ["Al", "4i", 0.2941, 0, 0.0836], ["Al", "4i", 0.3692, 0, 0.8429], ["Al", "4i", 0.4155, 0, 0.4328]], "relaxed_in": "r²SCAN", "starting_structure": "a guess, made by putting other elements into another crystal's structure, and relaxing or resizing it with learned potentials"}, "values": {"magnetic_order": "antiferromagnetic", "kind_of_order_is_decided_in_this_method": true, "net_moment_μB_per_formula_unit": 0.0, "site_moments_μB": {"Fe2": [1.24, -1.24]}, "list_of_orders": [{"order": "spins opposed in none of the Fe2–Fe2 pairs at 3.09 Å, none at 4.06 Å, all of the Fe1–Fe2 pairs at 4.25 Å and all of the Fe2–Fe2 pairs at 4.58 Å", "energy_meV_per_magnetic_atom": -17.6}, {"order": "the ground state's order (spins opposed in none of the Fe2–Fe2 pairs at 3.09 Å, all at 4.06 Å and all at 4.58 Å)", "energy_meV_per_magnetic_atom": -16.4}, {"order": "spins opposed in all of the Fe2–Fe2 pairs at 3.09 Å, all at 4.06 Å, half of the Fe1–Fe2 pairs at 4.25 Å and all of the Fe2–Fe2 pairs at 4.58 Å", "energy_meV_per_magnetic_atom": -7.8}, {"order": "parallel spins (0.2 μB on only half of the Fe)", "energy_meV_per_magnetic_atom": 0}]}, "ground_state": {"method": "r²SCAN", "program": "dft", "energy_above_hull_meV_per_atom": 27}, "notes_on_the_results": {"notes": ["By their coarse meshes of k-points, the list's energies can be several meV off.", "The crystal lies 27 meV per atom above another structure of this formula, one from the Materials Project in space group C2/m too but with its atoms arranged differently.", "Spins are parallel out to 3.13 Å, and opposed in all of the Fe2–Fe2 pairs at 4.06 Å and in all at 4.58 Å. The spins form (1 1 −1) layers 1.5 to 2.1 Å apart, two up and two down.", "This is the lowest state found from 19 collinear starts. The list's distances and energies, per magnetic atom, are from rougher runs with fewer k-points, on the structure relaxed from parallel spins. With the two compared states relaxed and with the full k-points, this state lies 26 meV per magnetic atom below parallel spins. The order that is lowest in the list has no final run to set against this one, so the pattern of the opposed spins is in doubt. The list leaves out further states, from −4.9 up. The atoms that count as magnetic here are half of the Fe."]}}